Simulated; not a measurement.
{"formula": "PrMgGa", "space_group": "P-62m", "property": "optical response and colour of a metal", "method": {"name": "r²SCAN", "program": "our DFT code", "known_error": "In our tests on 21 metals, its reflectance near 633 nm missed the measured one by 4 percentage points in the median, but by 19 to 28 in copper, TiN and AuAl₂, and in an earlier test by 38 in VN."}, "notes": ["The spectrum is that of independent particles, without local fields or spin–orbit coupling. The free electrons' damping isn't calculated, but taken as 0.1 eV. The transitions between bands are smeared by 0.1 eV, and their lifetimes, which would smooth peaks and dips, are left out.", "A reflectance is a flat surface's at normal incidence, and the colour is that of its mirror reflection in daylight. They and ε are means over polarisations. The film is free-standing and has that mean ε, and the sunlight is AM1.5G. The sphere is far smaller than the wavelength, and a value for a range is a mean over photon energy.", "The 4f electrons of Pr are held in the core, so every transition from or to them is missing.", "The remaining notes are on the crystal's structure and ground state.", "Pr is calculated as trivalent, with its 4f electrons held in the core, so their moment and levels are left out. Its PAW file is pslibrary's, regenerated with an added f projector that was set by agreement with VASP."], "caution": "Some of these results are doubtful; see the notes after them.", "structure": {"cell": {"a": 7.504, "c": 4.558}, "sites": [["Pr", "3f", 0.4224, 0, 0], ["Mg", "3g", 0.7583, 0, 0.5], ["Ga", "1a", 0, 0, 0], ["Ga", "2d", "1/3", "2/3", 0.5]], "relaxed_in": "r²SCAN", "starting_structure": "a measured one from the Crystallography Open Database"}, "values": {"unscreened_plasma_energy_of_free_electrons_eV": null, "polarisation_of_plasmon_and_onset": "none, as they are those of the mean ε", "lowest_plasmon_eV": null, "interband_onset_eV": null, "reflectance_percent": {"450 nm": 52, "550 nm": 61, "633 nm": 61, "650 nm": 61}, "permittivity_at_633_nm": {"ε1": -2.9, "ε2": 28}, "interband_ε2": {"0.5 eV": 25, "0.75 eV": 44, "1 eV": 41, "1.25 eV": 40, "1.5 eV": 31, "2 eV": 27, "3 eV": 12, "5 eV": 6.6}, "plasmonic_quality_−ε1/ε2_at_633_nm": 0.11, "colour_CIELAB": {"L*": 82, "a*": -3, "b*": 7, "C*": 8}, "sunlight_absorbed_by_an_opaque_piece_percent": 41, "daylight_through_a_10_nm_film_percent": 20, "width_of_hyperbolic_range_eV": 0.0, "absorption_of_a_small_sphere_in_water_um2_per_um3": {"400 to 700 nm": 16, "700 to 1350 nm": 3.6}, "mean_interband_ε2_from_800_to_2500_nm": 38}, "ground_state": {"method": "r²SCAN", "program": "our DFT code", "energy_above_hull_meV_per_atom": 0, "magnetic_order_without_4f_moments": "none"}, "notes_on_the_results": {"notes": ["In this method it is a semimetal, whose few free carriers depend on how the Fermi level is smeared. Their plasma energy comes out about 1.1 eV (0.9 across c and 1.5 along c), which is too rough to count as a value, and the plasmon gets none either.", "Up to 8 eV, the mean ε₂ of the transitions between bands has a local peak of 45 at 0.9 eV. It is already over 1 at 0.3 eV, the lowest energy that is looked at, so no onset is given.", "At 633 nm, depending on the polarisation, it reflects 62% across c and 58% along c, a contrast of 4 points.", "The absorption of a small sphere of it in water has no strong, clear peak between 0.5 and 5 eV, but rises to 83 μm² per μm³ by 5 eV. The sphere's plasmon needs ε₁ near −3.5 and a small ε₂.", "From 2.69 eV to 2.85 eV, ε₁ is negative for one polarisation and positive for another. But to count as hyperbolic it has to be larger in size than ε₂ in both, and no such range is 0.05 eV wide. Within that stretch it comes nearest at 2.76 eV, where ε is −4.7 + 12i across c and 0.63 + 14i along c.", "The remaining notes are on the crystal's structure and ground state.", "Learned potentials relaxed some other structures of this formula and put them higher, and DFT didn't calculate them, so one may still be lower."]}, "run_times": {"this_property": ["Our DFT code, r²SCAN single point with independent-particle optics (9 atoms, 360 k-points, 77 empty bands): 31 min on 4 vCPUs (AMD EPYC)."]}}